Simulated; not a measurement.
{"formula": "LaPdAg", "space_group": "Pmma", "property": "plasma frequency and Fermi velocity", "method": {"name": "r²SCAN", "program": "The DFT code and BoltzTraP2 26.3.1", "known_error": "In our tests on 28 metals, its plasma frequencies missed the measured ones by 13% in the median and were mostly too high, most of all in the magnets Fe and FeSn, at 1.7 and 2.6 times the measured."}, "notes": ["BoltzTraP2 interpolated the bands from 612 irreducible k-points. The sums over the Fermi surface are at 300 K, without spin–orbit coupling. The plasma frequency is Drude's, unscreened. All electrons are taken to have one mean free path λ, which isn't calculated. Correlations that make electrons heavier are left out."], "caution": "The crystal's structure or ground state is in some doubt; see the notes after the results.", "structure": {"cell": {"a": 4.582, "b": 3.742, "c": 8.303}, "sites": [["La", "2e", 0.25, 0, 0.2178], ["Pd", "2f", 0.25, 0.5, 0.9094], ["Ag", "2f", 0.25, 0.5, 0.584]], "relaxed_in": "r²SCAN", "starting_structure": "a calculated one from the Alexandria database"}, "values": {"plasma_frequency_eV": 3.93, "rms_fermi_velocity_1e5_m_per_s": 4.87, "resistivity_times_mean_free_path_1e-16_ohm_m2": 16.5, "lowest_plasma_frequency_eV": 3.3, "highest_plasma_frequency_eV": 4.43, "resistivity_times_mean_free_path_along_best_axis_1e-16_ohm_m2": 13.2, "resistivity_times_mean_free_path_along_worst_axis_1e-16_ohm_m2": 24.7}, "ground_state": {"method": "r²SCAN", "program": "dft", "energy_above_hull_meV_per_atom": 51, "magnetic_order": "none"}, "notes_on_the_results": {"notes": ["The plasma frequency is 4.43 eV along a, 3.99 along c and 3.30 along b, with a root mean square of 3.93. On their own k-mesh, these sums have 0.59 states per eV and atom at the Fermi level.", "The resistivity times λ is 13.2 × 10⁻¹⁶ Ω m² along a, 15.3 along c and 24.7 along b, with a harmonic mean of 16.5.", "The remaining notes are on the crystal's structure and ground state.", "The crystal lies 51 meV per atom above another structure of this formula, one built by analogy with a form of PrPdGa, in space group Pnma."]}, "run_times": {"this_property": ["r²SCAN single point with band energies (6 atoms, 336 k-points, bands at 100 k-points): 24 s on 4 vCPUs (Intel Xeon).", "r²SCAN single point with band energies, 4 runs (6 atoms, 336 k-points): from 12 s (bands at 320 k-points) to 19 s (bands at 612 k-points) on 16 vCPUs (Intel Xeon), summing to 62 s.", "BoltzTraP2, band interpolation and Boltzmann transport, 3 runs (6 atoms, 6 bands): from 3 s (100 irreducible k-points) to 5 s (612 irreducible k-points) on 4 vCPUs (AMD EPYC), summing to 11 s.", "Together these used 19 vCPU-minutes."]}}